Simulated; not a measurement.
{"formula": "NbVFe4", "space_group": "F-43m", "property": "magnetic ground state among collinear orders", "method": {"name": "r²SCAN", "program": "dft", "known_error": "On metals of V to Ni other than oxides and halides in our tests, it told rightly whether a magnet has a net moment or is an antiferromagnet in 82 of 96, made strong magnets' net moments 14% too large on average, and gave moments to 13 of 22 that have no magnetic order. Its competing phases and elements may have used any of our builds. Put on one zero, their energies agreed within 0.13 meV per atom in nine of ten, but about one magnetic run in fifty ended in another state."}, "notes": ["The moments are spins alone, and a site's is that within a sphere whose radius is about 0.4 of its atom's shortest bond.", "Moments that are too large can reverse the polarisation's sign, as they do in iron.", "r²SCAN puts the magnetic metals Cr, Fe and Co too low in energy beside many of their compounds, so one that has been made can seem unstable, most of all where that element is among its competing phases.", "In our tests r²SCAN made most magnetic metals' net moments too large, a few by over half. A weak moment can be several times too large, and even a large one may not be real."], "caution": "Some of these results are doubtful; see the notes after them.", "values": {"magnetic_order": "ferrimagnetic", "kind_of_order_is_decided_in_this_method": false, "net_moment_μB_per_formula_unit": 5.43, "magnetisation_T": 0.81, "site_moments_μB": {"Nb": -0.74, "V": -2.05, "Fe": 2.28}, "spin_polarisation_at_fermi_level_percent": -18, "list_of_orders": [{"order": "the ground state's order (spins opposed in none of the Fe–Fe pairs at 2.39 Å, none at 2.41 Å and all of the Fe–V pairs at 2.82 Å)", "energy_meV_per_magnetic_atom": -1.9}, {"order": "parallel spins (1.1 μB on V)", "energy_meV_per_magnetic_atom": 0}, {"order": "spins opposed in half of the Fe–Fe pairs at 2.39 Å, none at 2.41 Å and half of the Fe–V pairs at 2.82 Å", "energy_meV_per_magnetic_atom": 21}]}, "structure": {"cell": {"a": 6.784}, "sites": [["Nb", "4a", 0, 0, 0], ["V", "4c", 0.25, 0.25, 0.25], ["Fe", "16e", 0.6248, 0.6248, 0.6248]], "relaxed_in": "r²SCAN", "starting_structure": "a calculated one from the Alexandria database"}, "ground_state": {"method": "r²SCAN", "program": "dft", "energy_above_hull_meV_per_atom": 107}, "notes_on_the_results": {"notes": ["By their coarse meshes of k-points, the list's energies can be several meV off.", "The polarisation is averaged over about 0.1 eV, and is negative since it favours the minority spin.", "The magnetic order is undecided, since the lowest states are too close to rank with confidence. One of them has a net moment of 9.8 μB per formula unit, and the values are for another. Spins are parallel out to 2.40 Å, and opposed in all of the Fe–V pairs at 2.81 Å.", "This is the lowest state found from 15 collinear starts. The list's distances and energies, per V or Fe atom, are from rougher runs with fewer k-points, on the structure relaxed from parallel spins. With the two compared states relaxed and with the full k-points, this state lies 3.1 meV per V or Fe atom below parallel spins. The list leaves out further states, from +59 up."]}}